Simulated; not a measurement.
{"step": "Rh(cyclo[CCHCHCHCH])(CO)2* → Rh(CO)2* + cyclo[CCHCHCHCH]*", "face": "Rh(111)", "about": "Part of a network of reactions for the thermal atomic layer deposition of Rh on itself. The slab was cut from the crystal at rev-vdW-DF2's lattice (a = 3.811 Å), and is 6.6 Å thick, with its lowest 50% of atoms held. In rev-vdW-DF2's tests of this slab with Cl, CO and an adatom, a finer k-mesh than the energies' moved an energy of adsorption by up to 0.01 eV (0.6%), a wider cell (where the site was the same) by 0.04 eV (2.1%), and more held layers by 0.06 eV (3.0%), where the percentages are of those energies' mean size. The clean slab has no moment in rev-vdW-DF2, but r²SCAN+rVV10 has a magnetic state that is 3 meV an atom lower, which isn't used.", "method": "Plane-wave PAW DFT in our DFT code. rev-vdW-DF2 made the structures and vibrations, from starts that learned potentials proposed, and r²SCAN+rVV10, optB88-vdW and RPBE are single points on those structures. optB88-vdW is close kin to rev-vdW-DF2, so their agreement shows little, and RPBE has no dispersion, so it binds large fragments too weakly. A star marks what is adsorbed. Each fragment is alone in its cell on a clean face, where a film that grows is crowded and rough. Energies are electronic, with no zero-point energy unless they say so. The slab is Rh100, with its lowest 50 atoms held, in a cell of 1.57 nm² by 22.5 Å, with a dipole correction. Its k-mesh is 2×2 shifted for structures and 3×3 for energies, which are extrapolated from a Gaussian smearing of 0.2 eV. Each energy had a search for lower electronic states. rev-vdW-DF2's also tested for a magnet, and the other methods have spin only where it found one. Wavenumbers are with the slab held still, so by the reduced mass the stretch of a bond to one of its atoms is too low, by up to about half where that atom is much the lighter. Reactants and products are each at their lowest found, and apart, from runs that aren't among those timed here. Atoms count as bonded within 1.22 times the sum of their covalent radii plus 0.1 Å, and hollows of different stacking aren't told apart.", "search": "The learned potential PET-MAD began 32 scans, and refined the lowest, which it also tried at 24 other places. Another learned potential climbed from 32 copies of the lowest tops. DFT tried 3 of the lowest paths, and a lower one may exist. Moves between sites and conformers are taken to be faster than the step. One calculator jumped between all these structures, which is the likely cause of any warning on its trajectory's energy.", "known_errors": ["Against 15 barriers of small molecules on Ru, Rh, Ir and NiAl, derived from measurements (three are those of functionals that match molecular beams, one of them RPBE), the mean absolute error was 0.41 eV (46% of the mean size) in rev-vdW-DF2, 0.50 (55%) in r²SCAN+rVV10, 0.35 (39%) in optB88-vdW and 0.16 (18%) in RPBE. On average rev-vdW-DF2 put the 7 from the gas 0.56 eV (77%) too low, the 5 splittings on the surface 0.29 eV (31%) too low and the 3 recombinations 0.28 eV (22%) too high. In rev-vdW-DF2, 29 differences between them of over 0.2 eV (0.87 on average) were 58% off, and 86% had the right sign. So rev-vdW-DF2 missed our pass mark (0.2 eV and 25%, with differences under 50% off and 85% right in sign). RPBE met it. Trends between faces are barely tested. No measured case had a halogen, a precursor or a large ligand, or was on Mo or a silicide.", "In all 26 whole reactions that were checked against tabulated enthalpies (of metal halides, carbonyls and RuO₄), all four methods put the way from the gaseous precursor to the film too far uphill, by a mean 1.6 to 1.9 eV a molecule (47% to 57% of the mean size). Their spread doesn't show this error, and how it's shared among the steps is unknown.", "A random 162 steps were searched again on PET-MAD alone, about three times as hard and from another seed. In rev-vdW-DF2 its top was over 0.1 eV lower (about 14% of a typical barrier) in 24, and that much higher in 11. Only 10 of the lower ones were converged saddles that lead to the products, and those were at most 0.5 eV lower.", "As a test of the program alone, VASP made r²SCAN+rVV10 single points on the same structures for 1099 steps of smaller fragments without spin. Its barriers differed from our DFT code's by a mean 0.004 eV (0.6% of their mean size), and by at most 0.03."], "outcome": "The top is a saddle that was converged on DFT's forces, with a negative curvature along its mode. DFT relaxations from its two sides gave the structures before and after it. Those could stop at 0.05 eV/Å, so either may be a shelf and no true minimum.", "top_above_the_reactants_eV": {"rev-vdW-DF2": 0.71, "r²SCAN+rVV10": 0.78, "optB88-vdW": 0.72, "RPBE": 0.72, "range": "0.07 eV, 10% of their mean size (0.07 eV without RPBE)"}, "reaction_energy_eV": {"rev-vdW-DF2": 0.72, "r²SCAN+rVV10": 0.74, "optB88-vdW": 0.72, "RPBE": 0.62, "range": "0.12 eV, 17% of their mean size (0.02 eV without RPBE)", "signs": "agree"}, "rates": {"about": "By transition-state theory, at kT/h over the highest in free energy of the top and the two sides, with no tunnelling, diffusion or count of equivalent paths. Where two fragments meet, a constant is per site, and is to be multiplied by both coverages. The adsorbate's atoms vibrate harmonically on a rigid slab, with imaginary modes and those under 50 cm⁻¹ raised to that, which understates the entropy of what is loosely bound.", "°C": [200, 300, 400], "forward": {"rev-vdW-DF2_zero_point_change_to_the_top_eV": -0.03, "rev-vdW-DF2_prefactor_over_the_top_at_300_°C_per_s": "3.5e+12", "log10_rate_constant_per_s": {"rev-vdW-DF2": [5.3, 6.6, 7.5], "r²SCAN+rVV10": [4.6, 6.0, 7.0], "optB88-vdW": [5.2, 6.5, 7.4], "RPBE": [5.3, 6.5, 7.5], "range": [0.7, 0.6, 0.5], "range_without_RPBE": [0.7, 0.6, 0.5]}}, "backward": {"rev-vdW-DF2_zero_point_change_to_the_top_eV": -0.01, "rev-vdW-DF2_prefactor_over_the_top_at_300_°C_per_s": "1.6e+12", "log10_rate_constant_per_s": {"rev-vdW-DF2": [12.4, 12.4, 12.4], "r²SCAN+rVV10": [11.9, 11.9, 12.0], "optB88-vdW": [12.3, 12.3, 12.3], "RPBE": [11.3, 11.4, 11.5], "range": [1.1, 1.0, 0.9], "range_without_RPBE": [0.5, 0.5, 0.4]}}}, "in_rev-vdW-DF2": {"apart": {"Rh(cyclo[CCHCHCHCH])(CO)2*": "Rh to 3 Rh; C to 1 Rh (×6); C to 3 Rh", "Rh(CO)2*": "Rh to 3 Rh; C to 1 Rh; C to 3 Rh", "cyclo[CCHCHCHCH]*": "C to 3 Rh; C to 1 Rh (×4)"}, "along_the_path": {"before": {"eV_against_the_top_on_the_structures_mesh": -0.64, "parting_Rh1–C2_Å": 2.04, "bonded": "Rh to 3 Rh; C to 1 Rh (×6); C to 3 Rh"}, "top": {"eV_against_the_top_on_the_structures_mesh": 0.0, "parting_Rh1–C2_Å": 2.94, "bonded": "Rh to 3 Rh; C to 2 Rh; C to 1 Rh (×5); C to 3 Rh"}, "after": {"eV_against_the_top_on_the_structures_mesh": 0.0, "parting_Rh1–C2_Å": 3.17, "bonded": "Rh to 3 Rh; C to 2 Rh; C to 1 Rh (×5); C to 3 Rh"}}, "at_the_top": {"bonds_to_the_slab_Å": {"Rh1–Rh(s)": [2.54, 2.64, 2.69], "C2–Rh(s)": [2.02, 2.35], "C3–Rh(s)": [2.11], "C5–Rh(s)": [2.32], "C7–Rh(s)": [2.23], "C9–Rh(s)": [2.07], "C11–Rh(s)": [2.03], "C13–Rh(s)": [2.01, 2.04, 2.11]}, "own_bonds_Å": {"C2–C3": 1.46, "C3–C5": 1.44, "C5–C7": 1.46, "C2–C9": 1.49, "C7–C9": 1.5, "Rh1–C11": 1.92, "C11–O12": 1.19, "Rh1–O14": 2.19, "C13–O14": 1.24}, "bader_charge_e": -0.69, "bader_charges_e": {"Rh1": 0.37, "C2": -0.19, "C3": -0.09, "C5": -0.08, "C7": -0.09, "C9": -0.1, "C11": 0.8, "O12": -1.09, "C13": 0.56, "O14": -1.08}, "work_function_eV": {"clean": 5.42, "with_it": 5.06}, "d_band_centre_of_the_bonded_atoms_when_clean_eV": -1.77, "largest_move_of_a_slab_atom_Å": 0.2, "wavenumbers_cm-1": "46 62 95 116 134 170 189 195 203 262 272 339 370 375 383 403 426 444 495 563 596 727 758 766 784 811 867 916 926 992 1024 1103 1175 1233 1292 1316 1445 1771 3032 3041 3071 3094", "structure_Å": "Rh1 0.00 0.00 2.20; C2 -0.40 2.87 1.75; C3 -1.70 3.39 2.15; H4 -2.56 2.80 2.47; C5 -1.56 4.82 2.27; H6 -2.35 5.49 2.64; C7 -0.16 5.21 2.17; H8 0.23 6.03 2.78; C9 0.61 3.94 1.98; H10 1.53 3.75 2.54; C11 -1.87 -0.42 2.18; O12 -2.75 -0.49 2.97; C13 2.48 0.09 1.36; O14 2.16 0.17 2.56; Rh(s) 1.08 -0.74 0.02; Rh(s) -0.26 1.65 0.15; Rh(s) -1.64 -0.71 0.18; Rh(s) -1.69 3.97 0.12; Rh(s) -0.22 6.25 0.20; Rh(s) 1.15 3.97 -0.02; Rh(s) 3.82 -0.74 0.12; Rh(s) 2.48 1.66 0.05"}}, "notes": ["Whatever has over nine atoms other than H is in a wider cell than the rest. Each energy is taken against its own cell's clean slab."], "doubts": ["Some of these results are doubtful; see the notes after them."], "notes_on_the_results": {"doubts": ["Rh(cyclo[CCHCHCHCH])(CO)2* has a ligand that touches its Rh only by another atom than the usual C, which is 2.71 Å away.", "Rh(cyclo[CCHCHCHCH])(CO)2* has a ring that lies on the slab, and holds its Rh by only one carbon, so it's well on the way to splitting.", "Rh(CO)2* has a ligand that touches its Rh only by another atom than the usual C, which is 2.59 Å away.", "On a rigid slab the saddle has no imaginary mode, so its lowest one is left out of the rates."]}, "run_times": ["a search for a fragment's poses with the learned potential PET-MAD (114 atoms): 1,484 s on 16 vCPUs (AMD EPYC).", "a search for a step's saddles with the learned potential PET-MAD (114 atoms): 2,350 s on 16 vCPUs (AMD EPYC).", "rev-vdW-DF2 search for a saddle and its ends in our DFT code, with the learned potential PET-MAD choosing the steps, 2 runs (114 atoms): 1,210 to 1,821 s each on 16 vCPUs (AMD EPYC).", "rev-vdW-DF2 relaxation of a slab in our DFT code (100 atoms): 59 s on 16 vCPUs (AMD EPYC).", "rev-vdW-DF2 single point on a slab in our DFT code, with a search for lower electronic states, 3 runs (100 to 114 atoms): 47 to 970 s each on 16 vCPUs (AMD EPYC).", "r²SCAN+rVV10 single point on a slab in our DFT code, with a search for lower electronic states, 2 runs (100 to 114 atoms): 382 to 443 s each on 16 vCPUs (AMD EPYC).", "optB88-vdW single point on a slab in our DFT code, with a search for lower electronic states, 2 runs (100 to 114 atoms): 120 to 129 s each on 16 vCPUs (AMD EPYC).", "RPBE single point on a slab in our DFT code, with a search for lower electronic states, 2 runs (100 to 114 atoms): 90 to 94 s each on 16 vCPUs (AMD EPYC).", "searches for saddles and their ends with a learned potential, and not DFT (114 atoms): 11 s on one shared H100.", "rev-vdW-DF2 force constants of an adsorbate by finite differences in our DFT code, 3 runs (114 atoms): 1,041 to 1,245 s each on 16 vCPUs (AMD EPYC)."]}